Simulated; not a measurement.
{"material": "amorphous SiO₂/largely crystalline HfO₂ with an oxide layer of 75% La and 25% Nb", "family": "dipole layers between amorphous silica and largely crystalline hafnia", "design": {"dopant": "Nb", "codopant": "La", "share": 75}, "added_cations_1e14_per_cm2": {"La": 5.44, "Nb": 1.81}, "method": "Learned potentials made this structure. NEP89 quenched the two films, and PET-MAD relaxed them, and then, with every mass set to 25 u, melted the middle of the stack at 5000 K, held it at 3200 K for 4.5 ps, cooled it to 1400 K in 9 ps and then to 100 K, and relaxed it. r²SCAN at 500 eV (PAW, Γ point, dipole correction) then relaxed it for up to 12 steps, towards 0.12 eV/Å. Atoms tagged 0 stayed where the potentials put them, and those tagged 2 moved as one body. The undoped stacks' and crystalline oxides' values were calculated beforehand in the DFT code, with the same PAW files. A threshold shift is the vacuum step of a blank, which is the same stack with a layer of HfO₂, less this stack's.", "check_against_measurements": "This method missed its check: for six elements, differences between mean shifts were 0.32 V off, where 0.25 was allowed and predicting no change gives 0.44. That supports a large change's direction, and not its size. The other quantities are unchecked. No measured shift was compared for Nb.", "limits": "There is no silicon channel, gate metal or fixed charge, and the layer was put at the interface by hand. The potentials have no explicit long-range electrostatics. PET-MAD's energies favour large dipoles more than r²SCAN's do, so it probably exaggerates differences between layers. The slab's free faces can set its gap. The melt's height is fixed by an assumed volume for each oxide, which the added thickness mostly repeats.", "note": "This is one small glass. Its step scatters from glass to glass by 0.6 to 1.2 V, depending on the layer, so only the mean of many is a prediction. A state's shares are as the DFT code divides it among the atoms, and another division would give other shares.", "zero_of_the_shifts": "The blank only adds HfO₂ to HfO₂, which should shift nothing, yet its vacuum step lies 0.26 ± 0.05 V from that of the stack with no layer, for an unknown cause. So the zero of these shifts is unsure by about that much, and those from the blank were mostly more negative than the measured ones.", "threshold_shift_of_all_cells_V": {"mean": -0.548, "standard_error": 0.065, "cells": 128, "mean_from_the_stack_with_no_layer": -0.283}, "r2SCAN": {"vacuum_step_hafnia_less_silica_eV": 0.412, "slab_gap_eV": 3.567, "highest_filled_state_shares": {"O": 0.95, "Si": 0.0, "Hf": 0.05, "La": 0.0, "Nb": 0.0}, "lowest_empty_state_shares": {"O": 0.29, "Si": 0.01, "Hf": 0.01, "La": 0.11, "Nb": 0.57}, "threshold_shift_V": -1.557, "largest_force_left_eV_per_angstrom": 0.072, "dopants": {"La": {"effective_coordination_number": 5.48, "oxygen_bond_angstrom": 2.429, "share_of_its_oxygens_on_Si": 0.45, "share_of_its_oxygens_on_Hf": 0.48}, "Nb": {"effective_coordination_number": 3.95, "oxygen_bond_angstrom": 1.878, "share_of_its_oxygens_on_Si": 0.33, "share_of_its_oxygens_on_Hf": 0.11}}, "Si_O_Si_bridges": 42, "oxygens_on_one_Si": 12, "O_O_bonds": 0}, "structure_from_the_learned_potentials": {"cell_angstrom": [10.5, 10.5, 29.0], "elements": "O O O O O O O O O Si O O Si Si O Si Si Si O O O O O O O Si O O O O O Si O O O O O O O O O O Si Si Si O Si O O O Si O O O Si Si O O Si Si Si O Si O Si Si O O Si O Si Si O Hf O O Hf Hf Hf O O Hf Hf O O O O Hf O O O O Hf Hf Hf Hf Hf O O O O Hf Hf O O O Hf O Hf O O O Hf Hf O O Hf O O Hf O Hf O O O Hf Hf O O O O O O Hf O O O O O O O O O O O O La O O O La La La O La O Nb O O Nb O O La O O O", "tags": "0110111011010100010100100010011100100001110011011111110100010000010011112111221212211112112211111122211222221222112122222212122111112212221211111111111111111111111111", "positions_angstrom": [[2.528, 2.356, 7.564], [2.39, 7.262, 10.806], [10.291, 0.296, 10.636], [9.384, 2.866, 5.291], [2.418, 3.922, 11.847], [10.223, 3.469, 11.292], [7.652, 4.376, 11.273], [5.701, 1.542, 7.949], [4.1, 1.437, 9.92], [1.83, 8.209, 9.638], [9.777, 0.232, 5.561], [8.526, 7.895, 12.334], [1.121, 2.605, 8.338], [0.255, 0.337, 12.239], [4.651, 5.591, 5.021], [5.046, 5.304, 8.175], [5.757, 1.38, 6.336], [9.685, 9.645, 9.648], [10.267, 6.33, 7.376], [9.602, 0.447, 13.335], [6.161, 8.542, 7.679], [0.676, 4.146, 8.181], [6.449, 9.449, 12.332], [8.3, 8.687, 6.009], [2.06, 7.514, 8.162], [2.782, 2.344, 5.945], [4.012, 10.414, 11.977], [6.246, 7.569, 5.236], [6.214, 5.723, 7.144], [0.206, 8.369, 9.894], [2.451, 9.737, 9.769], [9.23, 4.72, 11.159], [2.756, 3.814, 5.257], [6.211, 10.37, 5.862], [7.534, 1.874, 15.532], [10.495, 1.789, 7.496], [9.468, 9.701, 8.015], [2.093, 6.323, 5.852], [4.251, 1.66, 5.723], [4.922, 9.354, 9.727], [1.451, 2.3, 9.86], [6.622, 7.582, 10.39], [6.706, 8.83, 6.182], [8.045, 3.649, 5.877], [3.833, 10.38, 10.342], [5.306, 0.543, 14.124], [3.29, 5.213, 5.84], [8.19, 9.482, 10.231], [1.292, 1.666, 12.384], [4.798, 6.649, 9.078], [5.07, 9.806, 13.128], [5.238, 3.96, 9.112], [7.852, 4.503, 14.503], [6.563, 2.144, 10.395], [1.117, 7.121, 6.891], [7.118, 3.053, 14.506], [1.428, 1.684, 5.296], [7.371, 4.934, 5.049], [9.78, 4.975, 8.143], [1.259, 2.944, 11.339], [6.162, 5.963, 5.538], [6.855, 2.518, 5.901], [9.676, 9.382, 6.444], [8.59, 4.231, 7.317], [10.389, 1.69, 5.865], [5.683, 8.066, 9.147], [3.717, 4.89, 7.37], [0.492, 8.458, 6.199], [7.467, 8.604, 11.382], [9.372, 5.356, 9.664], [5.357, 2.301, 9.317], [6.684, 3.143, 11.677], [3.475, 9.068, 23.979], [5.582, 1.363, 16.309], [5.529, 3.188, 14.904], [8.621, 0.36, 18.403], [1.726, 2.667, 23.549], [1.727, 7.916, 23.546], [10.437, 4.153, 18.733], [6.978, 6.627, 23.915], [1.492, 5.484, 18.25], [3.475, 5.252, 22.448], [5.226, 7.915, 23.547], [1.725, 10.49, 18.236], [1.37, 2.81, 18.077], [6.647, 10.109, 16.556], [7.01, 5.494, 20.324], [10.48, 0.002, 22.448], [10.445, 5.481, 20.353], [5.441, 5.466, 18.313], [10.474, 3.818, 23.972], [5.225, 9.382, 22.159], [1.717, 1.591, 19.731], [5.187, 1.695, 19.844], [5.235, 6.813, 19.79], [10.225, 9.63, 18.447], [7.066, 4.255, 18.682], [3.504, 5.529, 20.296], [10.477, 6.628, 23.915], [3.478, 1.378, 23.921], [1.727, 4.132, 22.157], [6.944, 9.491, 18.582], [3.59, 9.499, 18.496], [8.729, 9.386, 22.155], [1.729, 1.405, 21.967], [8.73, 6.657, 21.961], [8.726, 2.665, 23.542], [10.477, 9.07, 23.973], [8.7, 1.692, 19.882], [6.974, 3.816, 23.968], [5.223, 1.403, 21.961], [6.978, 1.376, 23.912], [8.742, 6.937, 19.771], [1.742, 6.615, 19.878], [5.226, 6.654, 21.963], [1.198, 9.597, 12.647], [5.225, 2.666, 23.542], [8.726, 4.135, 22.154], [8.732, 1.406, 21.959], [10.476, 5.251, 22.447], [1.729, 6.654, 21.963], [6.977, 10.5, 22.446], [10.464, 0.253, 20.222], [3.476, 3.819, 23.974], [0.174, 7.959, 19.574], [6.976, 5.252, 22.446], [3.476, 0.001, 22.452], [8.738, 5.511, 18.359], [5.043, 0.437, 18.235], [8.75, 3.044, 18.325], [3.541, 1.646, 15.804], [3.481, 0.225, 20.277], [1.729, 9.38, 22.155], [8.728, 7.918, 23.543], [7.0, 7.98, 20.089], [3.476, 6.627, 23.918], [10.477, 1.377, 23.918], [5.224, 4.133, 22.152], [5.273, 8.322, 18.366], [6.977, 9.068, 23.972], [6.88, 0.255, 20.26], [1.484, 8.016, 14.903], [0.005, 2.774, 20.212], [8.599, 8.348, 18.208], [2.897, 6.384, 13.451], [5.692, 2.818, 17.822], [3.837, 2.392, 13.518], [6.917, 2.823, 20.13], [3.478, 2.717, 19.689], [3.288, 8.985, 16.502], [8.351, 9.968, 15.029], [3.46, 4.184, 17.748], [0.823, 7.392, 12.698], [8.208, 7.428, 14.916], [1.734, 10.43, 15.611], [9.553, 5.646, 12.447], [3.253, 7.452, 15.095], [3.212, 7.966, 19.684], [3.546, 6.024, 16.133], [7.884, 6.261, 13.61], [5.2, 3.681, 12.032], [6.175, 6.377, 13.039], [4.195, 5.837, 11.725], [4.441, 8.552, 13.9], [7.277, 2.427, 12.984], [10.263, 9.894, 16.415]]}, "structure_after_r2SCAN": {"cell_angstrom": [10.5, 10.5, 29.0], "elements": "O O O O O O O O O Si O O Si Si O Si Si Si O O O O O O O Si O O O O O Si O O O O O O O O O O Si Si Si O Si O O O Si O O O Si Si O O Si Si Si O Si O Si Si O O Si O Si Si O Hf O O Hf Hf Hf O O Hf Hf O O O O Hf O O O O Hf Hf Hf Hf Hf O O O O Hf Hf O O O Hf O Hf O O O Hf Hf O O Hf O O Hf O Hf O O O Hf Hf O O O O O O Hf O O O O O O O O O O O O La O O O La La La O La O Nb O O Nb O O La O O O", "tags": "0110111011010100010100100010011100100001110011011111110100010000010011112111221212211112112211111122211222221222112122222212122111112212221211111111111111111111111111", "positions_angstrom": [[2.528, 2.356, 7.564], [2.355, 7.326, 10.775], [10.183, 0.31, 10.612], [9.384, 2.866, 5.291], [2.243, 3.931, 11.771], [10.062, 3.393, 11.181], [7.521, 4.324, 11.189], [5.701, 1.542, 7.949], [4.022, 1.444, 9.834], [1.78, 8.239, 9.605], [9.777, 0.232, 5.561], [8.413, 7.855, 12.362], [1.121, 2.605, 8.338], [0.148, 0.32, 12.209], [4.651, 5.591, 5.021], [5.046, 5.304, 8.175], [5.757, 1.38, 6.336], [9.622, 9.632, 9.644], [10.267, 6.33, 7.376], [9.552, 0.399, 13.362], [6.161, 8.542, 7.679], [0.676, 4.146, 8.181], [6.313, 9.384, 12.264], [8.3, 8.687, 6.009], [2.06, 7.514, 8.162], [2.782, 2.344, 5.945], [3.86, 10.366, 11.83], [6.246, 7.569, 5.236], [6.214, 5.723, 7.144], [0.153, 8.362, 9.884], [2.353, 9.784, 9.611], [9.091, 4.664, 11.113], [2.756, 3.814, 5.257], [6.211, 10.37, 5.862], [7.152, 1.691, 15.445], [10.495, 1.789, 7.496], [9.468, 9.701, 8.015], [2.093, 6.323, 5.852], [4.251, 1.66, 5.723], [4.833, 9.335, 9.646], [1.395, 2.246, 9.848], [6.562, 7.545, 10.348], [6.706, 8.83, 6.182], [8.045, 3.649, 5.877], [3.739, 10.382, 10.207], [5.054, 0.379, 13.985], [3.29, 5.213, 5.84], [8.136, 9.425, 10.228], [1.145, 1.673, 12.354], [4.742, 6.649, 9.036], [4.851, 9.657, 12.972], [5.252, 3.947, 9.068], [7.598, 4.36, 14.543], [6.505, 2.067, 10.364], [1.117, 7.121, 6.891], [6.827, 2.924, 14.458], [1.428, 1.684, 5.296], [7.371, 4.934, 5.049], [9.78, 4.975, 8.143], [1.108, 2.93, 11.292], [6.162, 5.963, 5.538], [6.855, 2.518, 5.901], [9.676, 9.382, 6.444], [8.59, 4.231, 7.317], [10.389, 1.69, 5.865], [5.628, 8.051, 9.12], [3.717, 4.89, 7.37], [0.492, 8.458, 6.199], [7.386, 8.543, 11.364], [9.322, 5.363, 9.65], [5.315, 2.298, 9.298], [6.548, 3.1, 11.622], [2.91, 8.81, 23.604], [5.126, 1.126, 16.059], [5.221, 3.066, 14.717], [8.082, 0.102, 18.051], [1.161, 2.409, 23.174], [1.162, 7.658, 23.171], [9.876, 3.89, 18.342], [6.413, 6.369, 23.54], [0.921, 5.218, 17.869], [2.91, 4.994, 22.073], [4.661, 7.657, 23.172], [1.192, 10.236, 17.893], [0.807, 2.523, 17.683], [6.155, 9.833, 16.236], [6.464, 5.248, 19.96], [9.915, -0.255, 22.073], [9.877, 5.211, 19.969], [4.916, 5.234, 17.951], [9.909, 3.56, 23.597], [4.66, 9.125, 21.784], [1.159, 1.348, 19.366], [4.663, 1.478, 19.503], [4.667, 6.568, 19.415], [9.687, 9.365, 18.125], [6.522, 4.018, 18.342], [2.944, 5.264, 19.894], [9.912, 6.37, 23.54], [2.913, 1.12, 23.546], [1.162, 3.874, 21.782], [6.411, 9.225, 18.256], [3.063, 9.296, 18.184], [8.164, 9.128, 21.78], [1.164, 1.147, 21.592], [8.165, 6.399, 21.586], [8.161, 2.407, 23.166], [9.912, 8.812, 23.598], [8.15, 1.442, 19.52], [6.408, 3.558, 23.593], [4.658, 1.146, 21.586], [6.412, 1.118, 23.537], [8.192, 6.668, 19.406], [1.175, 6.347, 19.504], [4.661, 6.396, 21.588], [1.126, 9.6, 12.562], [4.66, 2.408, 23.167], [8.161, 3.877, 21.779], [8.167, 1.149, 21.584], [9.911, 4.993, 22.072], [1.164, 6.396, 21.588], [6.412, 10.242, 22.071], [9.916, 0.004, 19.864], [2.911, 3.561, 23.599], [-0.368, 7.694, 19.228], [6.41, 4.994, 22.071], [2.911, -0.257, 22.077], [8.181, 5.268, 17.972], [4.55, 0.205, 17.902], [8.187, 2.788, 17.97], [3.124, 1.568, 15.465], [2.941, -0.024, 19.911], [1.164, 9.122, 21.78], [8.163, 7.66, 23.168], [6.441, 7.716, 19.728], [2.911, 6.369, 23.543], [9.912, 1.119, 23.543], [4.659, 3.875, 21.777], [4.718, 8.093, 18.021], [6.412, 8.81, 23.597], [6.325, 0.014, 19.902], [1.104, 7.916, 14.728], [-0.539, 2.526, 19.832], [8.068, 8.097, 17.88], [2.582, 6.279, 13.355], [5.135, 2.592, 17.552], [3.596, 2.251, 13.266], [6.385, 2.589, 19.806], [2.915, 2.459, 19.333], [2.969, 9.065, 16.102], [7.91, 9.833, 14.796], [2.919, 3.95, 17.444], [0.609, 7.353, 12.547], [7.961, 7.28, 14.903], [1.189, 10.416, 15.33], [9.392, 5.544, 12.435], [2.903, 7.433, 14.956], [2.629, 7.699, 19.259], [3.086, 6.066, 16.06], [7.728, 6.096, 13.626], [5.051, 3.631, 11.88], [6.069, 6.266, 12.953], [4.048, 5.856, 11.768], [4.207, 8.329, 13.574], [7.113, 2.362, 12.927], [9.768, 9.658, 16.115]]}, "run_times": ["melt and quench of 2 cells with the learned potential PET-MAD, 64 runs (166 atoms): 2,450 to 6,468 s each on 4 vCPUs (AMD EPYC, Intel Xeon).", "r²SCAN relaxation, 128 runs (166 atoms): 124 to 1,191 s each on 16 vCPUs (AMD EPYC, Intel Xeon).", "HSE06 single point, 4 runs (166 atoms): 526 to 824 s each on 16 vCPUs (AMD EPYC, Intel Xeon)."]}